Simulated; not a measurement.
{"formula": "TiF3", "space_group": "Pm-3m", "property": "relaxed structure and ground state", "method": {"name": "PBE+D3", "program": "dft", "in_general": "The crystal is relaxed with density functional theory in a plane-wave PAW code, using PBE+D3, with spin. That is PBE, a GGA functional, with the D3(BJ) correction for dispersion forces. DFT starts from a learned potential's guess (PET-MAD or PET-OMat) where that lies near the starting structure, and from the starting structure too where the guess goes far. A few collinear magnetic orders are tried wherever a moment survives, and the relaxation keeps the starting symmetry unless such an order lowers it. All this is at 0 K, for perfectly ordered crystals, without zero-point energy, spin–orbit coupling or a Hubbard U.", "caveats": ["The ground state's runs didn't search the filling of the open d or f shell, so a state of lower energy, perhaps with a gap, may have been missed."]}, "structure": {"cell": {"a": 3.93}, "sites": [["Ti", "1a", 0, 0, 0], ["F", "3d", 0.5, 0, 0]], "relaxed_in": "PBE+D3", "starting_structure": "a measured one from the Crystallography Open Database", "before_relaxation": {"space_group": "R-3c", "cell": {"a": 5.434, "c": 13.642}, "sites": [["Ti", "6b", 0, 0, 0], ["F", "18e", 0.4397, 0, 0.25]]}}, "values": {"volume_Å3_per_atom": 15.17, "density_g_per_cm3": 2.87, "formation_energy_eV_per_atom": -3.288, "band_gap_eV": 0.0, "magnetic_order": "ferromagnetic", "net_spin_moment_μB_per_formula_unit": 1.0, "largest_atomic_spin_moment_μB": 0.72}, "measured": ["The calculation began from the structure of COD 1540115 (Hoppe and Becker, Zeitschrift für anorganische und allgemeine Chemie 568, 126, 1989)."], "notes_on_the_results": {"notes": ["Relaxed TiF₃: space group Pm-3m, 4 atoms in the primitive cell, 15.17 Å³ per atom, 2.87 g/cm³", "The crystal began in space group R-3c with 8 atoms in the primitive cell, and ended within 0.03 Å of this higher symmetry.", "Neighbours: Ti has 6 F at 1.96 Å [TiF₆ octahedron]. F has 2 Ti at 1.96 Å (180° apart). The shortest Ti–Ti distance is 3.93 Å.", "DFT ends in this structure both from the starting structure and from a learned potential's guess.", "Formation energy: −3.288 eV per atom, from ω-Ti (space group P6/mmm; PBE+D3 puts this form 15 meV per atom lower than hcp Ti) and F₂ molecules.", "Magnetism: ferromagnetic, with a net moment of 1.00 μB per formula unit (μ₀M = 0.192 T). The pairs that F bridges at over 140° are Ti–F–Ti at 3.93 Å (180°). The moments within atomic spheres, whose radii are about 0.4 of each atom's shortest bond and so grow with it, are Ti 0.72 μB.", "This is the lowest state found from 11 collinear starts. On the structure relaxed from parallel spins, rougher runs with fewer k-points give the states these energies in meV per Ti, by the share of Ti–Ti pairs that are opposed: parallel, 0; 1/6 at 3.93 Å, +26; half at 3.93 Å, +33; 1/3 at 3.93 Å, +34. With each relaxed and with the full k-points, the best other state of short period lies 28 meV per Ti higher. An order that turns over less often, as with two layers up and two down, or unevenly, as with one spin in four, lies closer to parallel spins, at +18.5 meV per Ti with the full k-points, but isn't counted as the best other state. The list leaves out further states, from +69 up.", "The Ti ions lie on a symmetry axis with their d level partly filled. Uniform strains that split it led to no clearly lower state, but no run started from a Jahn–Teller distortion that alternates from ion to ion. So PBE+D3 could have missed a gap that needs such a distortion, or an order of the orbitals or charges.", "Band gap (PBE+D3): none, so it is a metal. The density of states at the Fermi level, averaged over about 0.1 eV, is 0.54 per eV per atom. Its spin polarisation is 100%, in favour of the majority spin. It is a half-metal: the minority spin has a gap of 5.88 eV, with the Fermi level 5.45 eV above the gap's lower edge."]}, "run_times": {"this_calculation": ["PBE+D3 single point, 13 runs: from 3 s (8 atoms, 6×6×6 k-mesh, spin-polarised, light settings) to 20 s (16 atoms, 108 k-points, spin-polarised, light settings) on 4 vCPUs, summing to 1.8 min.", "PBE+D3 single point (32 atoms, 64 k-points, spin-polarised, light settings): 7 s on 16 vCPUs (AMD EPYC).", "PBE+D3 relaxation, 9 runs (spin-polarised): from 9 s (16 atoms, 512 k-points, 2 steps) to 72 s (16 atoms, 150 k-points, 16 steps) on 16 vCPUs, summing to 4.2 min.", "PBE+D3 relaxation, 2 runs (8 atoms): 8 s (7×7×7 k-mesh, 7 steps) and 9 s (5×5×5 k-mesh, spin-polarised, 8 steps) on 4 vCPUs (AMD EPYC).", "PBE+D3 single point, 3 runs (8 atoms, spin-polarised, light settings): from 27 s to 63 s (both of those: 98 k-points) on 4 vCPUs, summing to 2.0 min.", "PBE+D3 single point, 2 runs (8 atoms, 98 k-points, spin-polarised, light settings): 6 to 8 s each on 16 vCPUs (AMD EPYC).", "PBE+D3 single point with band energies, 2 runs (4 atoms, 3,456 k-points, spin-polarised): 4 s (bands at 4 k-points) and 6 s (bands at 140 k-points) on 4 vCPUs (AMD EPYC).", "s-dftd3, D3 dispersion energies at several volumes (8 atoms): 1 s on 4 vCPUs (AMD EPYC).", "Together these used 89 vCPU-minutes."]}}